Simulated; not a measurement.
{"formula": "CsAuS2", "space_group": "P4/mbm", "property": "orbital make-up of the electronic states", "method": {"name": "r²SCAN+rVV10, with Löwdin's projections of the states", "program": "our DFT code", "known_error": "In our tests on 61 crystals, our DFT code and VASP agreed within 0.05 eV on a centre and 1 point on a share nine times in ten, but another choice of orbitals often changes a share by 10 to 60% of itself, and typically moves a centre by 0.1 eV, or by 0.3 for an early metal's d and 0.7 for a metal's p."}, "notes": ["Our DFT code projects the states on free atoms' orbitals, made orthogonal by Löwdin's method, and our own script averages over energy, so counts and shares are approximate.", "A shell's centre is the mean energy of the middle 80% of its filled states, over all its element's atoms, and its marks are the means around their 10% and 90% points. Its count includes its share of the bonds, so a formally empty shell has one too.", "Energies are from the valence-band top, and states are counted down to −12 eV, or −17 for Cs 5p and S 3p. A shell may have gaps between its marks, so its centre is a mean and needn't be a level. Weight in a distant band can pull a mark far out, and the centre too.", "The shares of the highest filled and the lowest empty state are means over any states that are degenerate with them. Those within 0.3 eV can differ, since a flatter band nearby can outweigh that state.", "The rest of the states lies in shells that aren't named, such as most elements' outer s, or in no orbital, as between the atoms. Most metals' empty p shells aren't projected on, so their neighbours' counts and shares take in part of that weight.", "The empty d shell of Cs isn't projected on, so the other atoms' shares take in part of that weight.", "These states are calculated without spin–orbit coupling, which would split Au 5d and Cs 5p.", "The remaining notes are on the crystal's structure and ground state.", "The gap in r²SCAN+rVV10 is typically 20 to 30% too narrow, by our tests."], "values": {"filled_shells": {"Cs 5p": {"electrons_per_atom": 6.0, "centre_eV": -7.86, "lower_mark_eV": -8.6, "upper_mark_eV": -6.9}, "Au 5d": {"electrons_per_atom": 9.1, "centre_eV": -4.35, "lower_mark_eV": -6.0, "upper_mark_eV": -2.3}, "S 3p": {"electrons_per_atom": 4.8, "centre_eV": -2.2, "lower_mark_eV": -5.7, "upper_mark_eV": -0.5}}, "shares_within_0.3_eV_of_the_valence_band_top_percent": {"S 3p": 81, "Au 5d": 16, "the rest": 4}, "shares_within_0.3_eV_of_the_conduction_band_bottom_percent": {"S 3p": 63, "Au 5d": 24, "the rest": 13}, "shares_of_the_highest_filled_state_percent": {"S 3p": 82, "Au 5d": 14, "the rest": 4}, "shares_of_the_lowest_empty_state_percent": {"S 3p": 60, "Au 5d": 23, "the rest": 17}}, "structure": {"cell": {"a": 7.973, "c": 3.581}, "sites": [["Cs", "2a", 0, 0, 0], ["Au", "2d", 0, 0.5, 0], ["S", "4h", 0.1377, 0.6377, 0.5]], "relaxed_in": "r²SCAN+rVV10", "starting_structure": "a calculated one, made by putting other elements into a structure from the Materials Project or the Crystallography Open Database and relaxing it with the learned potential PET-OMat"}, "ground_state": {"method": "r²SCAN+rVV10", "program": "our DFT code", "energy_above_hull_meV_per_atom": 0, "magnetic_order": "none"}, "notes_on_the_results": {"notes": ["The highest energy at which Cs 5p holds most of the states is −6.82 eV, and the next band begins 0.35 eV above that."]}, "run_times": {"this_property": ["Our DFT code, r²SCAN+rVV10 single point with density of states (8 atoms, 112 k-points, 784-point k-mesh for the density of states): 16 s on 16 vCPUs (Intel Xeon)."]}}